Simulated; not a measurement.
{"formula": "EuZn", "space_group": "Pm-3m", "property": "magnetic ground state among collinear orders", "method": {"name": "r²SCAN", "program": "dft", "known_error": "On compounds whose moments are Eu's in our tests, it told rightly whether a magnet has a net moment or is an antiferromagnet in 40 of 65, gave a net moment to 25 of the 51 antiferromagnets, and gave moments to all 6 that have no magnetic order. Its competing phases and elements may have used one too. Put on one zero, their energies agreed within 0.13 meV per atom in nine of ten, but about one magnetic run in fifty ended in another state."}, "notes": ["The moments are spins alone, and a site's is that within a sphere whose radius is about 0.4 of its atom's shortest bond.", "r²SCAN puts Eu's filled 4f levels too high, which narrows the gap of a compound of divalent Eu or closes it, and its volume can be 5% too small.", "r²SCAN can choose the wrong magnetic order in a metal."], "caution": "Some of these results are doubtful; see the notes after them.", "values": {"magnetic_order": "antiferromagnetic", "kind_of_order_is_decided_in_this_method": true, "net_moment_μB_per_formula_unit": 0.0, "site_moments_μB": {"Eu": [6.9, -6.9]}, "list_of_orders": [{"order": "the ground state's order (spins opposed in 2/3 of the Eu–Eu pairs at 3.73 Å)", "energy_meV_per_magnetic_atom": -65}, {"order": "spins opposed in 1/3 of the Eu–Eu pairs at 3.73 Å", "energy_meV_per_magnetic_atom": -5.8}, {"order": "parallel spins", "energy_meV_per_magnetic_atom": 0}, {"order": "spins opposed in all of the Eu–Eu pairs at 3.73 Å", "energy_meV_per_magnetic_atom": 3.7}]}, "structure": {"cell": {"a": 3.719}, "sites": [["Eu", "1a", 0, 0, 0], ["Zn", "1b", 0.5, 0.5, 0.5]], "relaxed_in": "r²SCAN", "starting_structure": "a measured one from the Crystallography Open Database"}, "ground_state": {"method": "r²SCAN", "program": "dft", "energy_above_hull_meV_per_atom": 0}, "notes_on_the_results": {"notes": ["By their coarse meshes of k-points, the list's energies can be several meV off.", "Its volume ends 7% smaller than in the measured structure from which it began, which is beyond the usual error.", "Learned potentials relaxed some other structures of this formula and put them higher, and DFT didn't calculate them, so one may still be lower.", "Spins are opposed in 2/3 of the Eu–Eu pairs at 3.72 Å and in 2/3 at 5.26 Å. The spins form alternating (110) layers, 2.6 Å apart.", "This is the lowest state found from four collinear starts. The list's distances and energies, per Eu, are from rougher runs with fewer k-points, on the structure relaxed from parallel spins. With the two compared states relaxed and with the full k-points, this state lies 68 meV per Eu below parallel spins.", "In its magnetic order, a distortion strains the crystal by up to 0.9%, which is averaged out in the structure that is given."]}}